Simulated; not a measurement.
{"formula": "HgGeSe", "space_group": "C2/m", "property": "Bader charges", "method": {"name": "r²SCAN+rVV10, with Bader's analysis of the density", "program": "our DFT code", "known_error": "In our tests on over 100 crystals, our DFT code's and VASP's mean charges of an element differed by 0.01 e in the median, and by about 0.3 e at most, in perchlorates, where our DFT code's match a calculation with all the electrons."}, "notes": ["A Bader charge is not an oxidation state: in a salt it's usually smaller, and in an alloy it also counts how the atoms share the space.", "Our own script averages the atoms' charges, and gives any maximum of the density on a bond between two like atoms of a non-metal or metalloid to those atoms.", "Electrons between the atoms, as in an electride, count as an atom's unless the density has a maximum there.", "The values leave out spin–orbit coupling."], "caution": "The crystal's structure or ground state is in some doubt; see the notes after the results.", "structure": {"cell": {"a": 17.924, "b": 3.582, "c": 5.022, "beta": 87.39}, "sites": [["Hg", "4i", 0.0407, 0, 0.2373], ["Ge", "4i", 0.3288, 0, 0.6037], ["Se", "4i", 0.1851, 0, 0.7471]], "relaxed_in": "r²SCAN+rVV10", "starting_structure": "a calculated one from the Alexandria database"}, "values": {"mean_charges_e": {"Hg": 0.01, "Ge": 0.64, "Se": -0.65}, "mean_basin_volumes_Å3": {"Hg": 31.1, "Ge": 20.0, "Se": 29.5}}, "ground_state": {"method": "r²SCAN+rVV10", "program": "our DFT code", "energy_above_hull_meV_per_atom": 131, "magnetic_order": "none"}, "notes_on_the_results": {"notes": ["The remaining notes are on the crystal's structure and ground state.", "The crystal's relaxation moved far from the starting structure.", "The crystal's strongest bonds, judged by their lengths, formed chains before its relaxation, and now form a three-dimensional network.", "Another structure of this formula, one from Alexandria in space group P2_1/m, lies 59 meV per atom below the crystal."]}, "run_times": {"this_property": ["Our DFT code, r²SCAN+rVV10 single point with Bader charges (6 atoms, 560 k-points): 9 s on 16 vCPUs (AMD EPYC)."]}}